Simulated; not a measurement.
{"formula": "MgB2O4", "space_group": "Pbcn", "property": "relaxed structure and formation energy", "method": {"name": "r²SCAN", "program": "dft", "known_error": "On oxides and halides in our tests, it missed measured formation enthalpies by 0.07 eV per atom and volumes by 1% on average. Its competing phases and elements may have used any of our builds. Put on one zero, their energies agreed within 0.13 meV per atom in nine of ten, but about one magnetic run in fifty ended in another state."}, "notes": ["A learned potential took the relaxation's first steps, and DFT finished it. No distortion of lower symmetry was looked for, except any that an order of spins or orbitals brings, so the crystal may be unstable against one.", "The hull is built from a list of measured and predicted phases of these elements, in the same method. Most of those were relaxed by a learned potential and then loosely by DFT, which in a few left the potential's cell as it was.", "A label such as O1 counts that element's sites, in the structure's order.", "The formation energy is relative to hcp Mg, α-rhombohedral B and O₂ molecules.", "The gap in r²SCAN is typically 20 to 30% too narrow, by our tests."], "values": {"formation_energy_eV_per_atom": -2.691, "energy_above_hull_meV_per_atom": 69, "cohesive_energy_eV_per_atom": 6.33, "band_gap_eV": 5.88, "gap_is_direct": false, "least_direct_gap_eV": 6.2, "density_g_per_cm3": 2.69, "volume_Å3_per_atom": 9.71, "magnetic_order": "none", "dimensions_of_bonding": 3, "is_polar": false, "nearest_neighbours_Å": {"B–O": 1.33, "Mg–O": 1.99}, "neighbours": {"Mg": "6 O (2 at 1.99, 2 at 2.03 and 2 at 2.59 Å)", "B": "3 O (1 at 1.33 and 2 at 1.40 Å)", "O1": "1 B at 1.33 Å and 2 Mg at 1.99 and 2.03 Å", "O2": "2 B at 1.40 Å (128° apart) and 1 Mg at 2.59 Å"}, "shortest_distances_of_other_pairs_Å": {"Mg–Mg": 3.03}, "lowest_mixture_of_other_formulas": [{"formula": "MgB4O7", "space_group": "Pbca", "share_of_atoms": 0.571, "formation_energy_eV_per_atom": -2.694, "structure_is_from": "the Materials Project"}, {"formula": "Mg2B2O5", "space_group": "P2_1/c", "share_of_atoms": 0.429, "formation_energy_eV_per_atom": -2.85, "structure_is_from": "the Materials Project"}], "energy_above_that_mixture_meV_per_atom": 69}, "structure": {"cell": {"a": 11.12, "b": 4.31, "c": 5.671}, "sites": [["Mg", "4c", 0, 0.1254, 0.25], ["B", "8d", 0.1915, 0.3235, 0.5919], ["O", "8d", 0.0828, 0.2071, 0.5552], ["O", "8d", 0.2043, 0.3546, 0.1149]], "relaxed_in": "r²SCAN", "before_relaxation": {"source": "a guess, made by putting other elements into another crystal's structure, and relaxing or resizing it with learned potentials", "space_group": "Pbcn", "cell": {"a": 11.007, "b": 4.292, "c": 5.758}, "sites": [["Mg", "4c", 0, 0.1223, 0.25], ["B", "8d", 0.1908, 0.3299, 0.5911], ["O", "8d", 0.0815, 0.2119, 0.5521], ["O", "8d", 0.2033, 0.3471, 0.1153]]}}, "notes_on_the_results": {"notes": ["Through its 6 O, Mg shares edges with 2 Mg, and corners with 8 B. Through its 3 O, B shares corners with 4 Mg and 2 B (B–O–B 128°).", "Another structure of this formula, one from OQMD in space group C2/c, lies 36 meV per atom below the crystal. That structure has a formation energy of −2.727 eV per atom and 7.8 Å³ per atom, and is listed with 14 atoms in its primitive cell. On its own mesh of k-points, that structure's gap is 7.6 eV in r²SCAN.", "The relaxed crystal is itself among the listed phases, one built by analogy with a form of SrB₂O₄.", "No moments survive from a start with parallel spins.", "The band gap is indirect, from a point near k = (0, 0.44, 0) to Γ. The least direct gap lies at Γ. Here k is in the reciprocal axes of the conventional cell."]}, "run_times": {"relaxation_and_ground_state": ["The learned potential PET-MAD, first guess at the structure, which DFT may not use (28 atoms): 14 s on 4 vCPUs (AMD EPYC).", "r²SCAN single point (28 atoms, 32 k-points, spin-polarised): 17 s on 4 vCPUs (AMD EPYC).", "r²SCAN single point (28 atoms, 140 k-points): 7 s on 16 vCPUs (AMD EPYC).", "r²SCAN relaxation (28 atoms, 32 k-points, 6 steps): 10 s on 16 vCPUs (AMD EPYC).", "r²SCAN single point with band energies (28 atoms, 32 k-points, bands at 67 k-points): 9 s on 16 vCPUs (AMD EPYC).", "r²SCAN single point with band energies, 2 runs (28 atoms, 32 k-points): 11 s (bands at 8 k-points) and 12 s (bands at 16 k-points) on 4 vCPUs (AMD EPYC).", "Together these used 11 vCPU-minutes."]}}